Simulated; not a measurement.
{"formula": "TbEr(PO4)2", "space_group": "I-4m2", "property": "band gap", "method": {"name": "HSE06, without phonons or spin–orbit coupling", "program": "our DFT code"}, "notes": ["Real 4f levels can lie within the gap, and absorb light below it.", "The remaining notes are on the crystal's structure and ground state.", "Tb and Er are calculated as trivalent, with their 4f electrons held in the core, so those moments and levels are left out. Their PAW files are pslibrary's, regenerated with an added f projector that was set by agreement with VASP."], "structure": {"cell": {"a": 6.881, "c": 6.007}, "sites": [["Tb", "2a", 0, 0, 0], ["Er", "2c", 0, 0.5, 0.25], ["P", "2b", 0, 0, 0.5], ["P", "2d", 0, 0.5, 0.75], ["O", "8i", 0.1762, 0, 0.6587], ["O", "8i", 0.326, 0, 0.0889]], "relaxed_in": "r²SCAN", "starting_structure": "a guess, made by putting other elements into another crystal's structure, and relaxing or resizing it with learned potentials"}, "values": {"band_gap_eV": 8.02, "gap_type": "direct", "valence_top_at": "Γ", "conduction_bottom_at": "Γ", "least_direct_gap_eV": 8.02}, "ground_state": {"method": "r²SCAN", "program": "our DFT code", "energy_above_hull_meV_per_atom": 2, "band_gap_eV": 6.82, "magnetic_order_without_4f_moments": "none"}, "notes_on_the_results": {"notes": ["The remaining notes are on the crystal's structure and ground state.", "Tb's filled 4f level can really lie above the anions' bands, and narrow the gap greatly. Tb₂O₃'s measured optical gap is 3.8 eV (quoted by Gillen et al., arXiv:1208.0503), while in our test HSE06 gave 5.1 with Tb's 4f shell frozen."], "on_the_method": {"known_error": "In our tests on 19 crystals other than halides to which it gave over 6 eV, HSE06 missed the measured gap, mostly an edge of absorption, by 0.65 eV on average, and was usually too narrow."}}, "run_times": {"this_property": ["Our DFT code, HSE06 single point with band energies (12 atoms, 32 k-points, bands at 2 k-points): 25 s on 16 vCPUs (Intel Xeon)."]}}